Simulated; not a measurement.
{"formula": "La2RuPdN", "space_group": "P4/mmm", "property": "optical response and colour of a metal", "method": {"name": "r²SCAN", "program": "dft", "known_error": "In our tests on 21 metals, its reflectance near 633 nm missed the measured one by 4 percentage points in the median, but by 19 to 28 in copper, TiN and AuAl₂, and in an earlier test by 38 in VN."}, "notes": ["The spectrum is that of independent particles, without local fields or spin–orbit coupling. The free electrons' damping isn't calculated, but taken as 0.1 eV. The transitions between bands are smeared by 0.1 eV, and their lifetimes, which would smooth peaks and dips, are left out.", "A reflectance is a flat surface's at normal incidence, and the colour is that of its mirror reflection in daylight. They and ε are means over polarisations. The film is free-standing and has that mean ε, and the sunlight is AM1.5G. The sphere is far smaller than the wavelength, and a value for a range is a mean over photon energy.", "r²SCAN misplaces the f levels of La, so the transitions from or to them are unreliable.", "The lowest plasmon is taken as the first energy at which ε₁ rises through zero with an ε₂ under 2, or under 5 if that zero is sharp. The strongest peak of energy loss can lie far higher. Over 8 eV ε₁ often grazes zero, so the plasmon can be many eV wide, and another zero could have counted. Its energy hasn't been tested against measurement."], "structure": {"cell": {"a": 5.236, "c": 3.806}, "sites": [["La", "2e", 0, 0.5, 0.5], ["Ru", "1a", 0, 0, 0], ["Pd", "1c", 0.5, 0.5, 0], ["N", "1b", 0, 0, 0.5]], "relaxed_in": "r²SCAN", "starting_structure": "a calculated one from the Alexandria database"}, "values": {"unscreened_plasma_energy_of_free_electrons_eV": 4.41, "least_unscreened_plasma_energy_over_polarisations_eV": 3.41, "polarisation_of_plasmon_and_onset": "along c", "lowest_plasmon_eV": 11.66, "interband_onset_eV": null, "reflectance_percent": {"450 nm": 42, "550 nm": 53, "633 nm": 57, "650 nm": 58}, "permittivity_at_633_nm": {"ε1": -4.1, "ε2": 17}, "interband_ε2": {"0.5 eV": 18, "0.75 eV": 27, "1 eV": 26, "1.25 eV": 25, "1.5 eV": 24, "2 eV": 16, "3 eV": 9.0, "5 eV": 7.1}, "plasmonic_quality_−ε1/ε2_at_633_nm": 0.24, "colour_CIELAB": {"L*": 78, "a*": 0, "b*": 11, "C*": 11}, "sunlight_absorbed_by_an_opaque_piece_percent": 45, "daylight_through_a_10_nm_film_percent": 31, "width_of_hyperbolic_range_eV": 0.0, "absorption_of_a_small_sphere_in_water_um2_per_um3": {"400 to 700 nm": 22, "700 to 1350 nm": 5.5}, "mean_interband_ε2_from_800_to_2500_nm": 25}, "ground_state": {"method": "r²SCAN", "program": "dft", "energy_above_hull_meV_per_atom": 92, "magnetic_order": "none"}, "notes_on_the_results": {"notes": ["The free electrons' plasma energy is 4.41 eV (3.4 across c and 5.9 along c). The plasmon is given for light polarised along c, where the crystal conducts best. That polarisation's ε₁ first rises through zero at 2.90 eV, but with an ε₂ of 8.5 that is too damped to count as a plasmon. The lowest zero that is sharp, or has little loss, is the plasmon at 11.66 eV.", "Up to 8 eV, the mean ε₂ of the transitions between bands has a local peak of 27 at 0.9 eV. For light polarised along c, the ε₂ of the transitions between bands is already over 1 at 0.3 eV, the lowest energy that is looked at, so no onset is given. A clear window, in which it stays under 1 just above the plasmon, is looked for only where the plasmon lies under 5 eV.", "At 633 nm, depending on the polarisation, it reflects 55% across c and 61% along c, a contrast of 6 points.", "The absorption of a small sphere of it in water has no strong, clear peak between 0.5 and 5 eV, but rises to 60 μm² per μm³ by 5 eV. The sphere's plasmon needs ε₁ near −3.5 and a small ε₂.", "From 0.58 eV to 1.73 eV, ε₁ is negative for one polarisation and positive for another, and that is the widest of several such stretches. But to count as hyperbolic it has to be larger in size than ε₂ in both, and no such range is 0.05 eV wide. Within that stretch it comes nearest at 1.08 eV, where ε is 6.4 + 27i across c and −12 + 27i along c."]}, "run_times": {"this_property": ["r²SCAN single point with independent-particle optics (5 atoms, 588 k-points, 294-point k-mesh for the optics, 97 bands, k·p interpolation between the k-points): 65 s on 4 vCPUs (Intel Xeon)."]}}